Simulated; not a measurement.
{"formula": "BaSr3Ti4O12", "space_group": "P4/mmm", "property": "Seebeck coefficient against doping and temperature", "of": {"carriers": "electrons"}, "method": {"name": "Boltzmann equation at a constant relaxation time, on r²SCAN's bands with spin–orbit coupling", "program": "The DFT code and BoltzTraP2 26.3.1", "known_error": "In our only tests with gaps over 1 eV in r²SCAN, on three oxides and TiCoSb, whose gaps reach 2.2 eV, it fell short of all 14 measured coefficients, typically by a third. Our checks add no k-points between the lines that a note describes, so a value can occasionally be off by several times what they show, above all where many bands cross near an edge, as in a supercell."}, "notes": ["Each mass is that of one parabolic band with as many electrons and the same conductivity or Seebeck coefficient.", "The values without an axis are for grains of all orientations side by side.", "While one sign of carrier conducts, the coefficient depends on how the relaxation time changes with energy, and not on its length. The second set of values has scattering in proportion to the density of states, which in doped crystals missed measurements by more, nearly always falling short, and sometimes had the wrong sign.", "Doping only moves the Fermi level in the static crystal's bands, which is crude at 10²¹ per cm³. Phonon drag and polarons are left out, and whether the crystal can be so doped or so heated isn't calculated.", "The remaining notes are on the crystal's structure and ground state.", "The gap in r²SCAN is typically 20 to 30% too narrow, by our tests."], "caution": "Some of these results are doubtful; see the notes after them.", "structure": {"cell": {"a": 3.929, "c": 15.716}, "sites": [["Ba", "1a", 0, 0, 0], ["Sr", "1b", 0, 0, 0.5], ["Sr", "2g", 0, 0, 0.2524], ["Ti", "2h", 0.5, 0.5, 0.1288], ["Ti", "2h", 0.5, 0.5, 0.3762], ["O", "1c", 0.5, 0.5, 0], ["O", "1d", 0.5, 0.5, 0.5], ["O", "2h", 0.5, 0.5, 0.2522], ["O", "4i", 0, 0.5, 0.1305], ["O", "4i", 0, 0.5, 0.3762]], "relaxed_in": "r²SCAN", "starting_structure": "a calculated one from the Materials Project"}, "values": {"net_doping_per_cm3": [1e+18, 1e+19, 1e+20, 1e+21], "seebeck_coefficient_microvolt_per_K": {"300 K": [-605, -408, -221, -82], "600 K": [-707, -509, -314, -137], "900 K": [-757, -559, -362, -173]}, "seebeck_coefficient_with_scattering_by_density_of_states_microvolt_per_K": {"300 K": [-534, -338, -159, -50], "600 K": [-643, -445, -254, -101], "900 K": [-706, -508, -312, -139]}, "seebeck_coefficient_by_axis_microvolt_per_K": {"a": {"300 K": [-603, -406, -219, -81], "600 K": [-706, -508, -313, -137], "900 K": [-758, -559, -362, -174]}, "c": {"300 K": [-610, -412, -224, -84], "600 K": [-709, -511, -316, -136], "900 K": [-756, -558, -361, -170]}}, "conductivity_over_relaxation_time_1e18_per_ohm_m_s": {"300 K": [0.038, 0.38, 3.7, 36], "600 K": [0.036, 0.36, 3.6, 35], "900 K": [0.034, 0.34, 3.4, 33]}, "conductivity_over_relaxation_time_by_axis_1e18_per_ohm_m_s": {"a": {"300 K": [0.04, 0.4, 3.9, 37], "600 K": [0.037, 0.37, 3.7, 36], "900 K": [0.036, 0.36, 3.6, 34]}, "c": {"300 K": [0.034, 0.34, 3.4, 34], "600 K": [0.033, 0.33, 3.3, 33], "900 K": [0.032, 0.32, 3.2, 31]}}, "fermi_level_above_the_conduction_band_bottom_eV": {"300 K": [-0.11, -0.05, 0.02, 0.14], "600 K": [-0.28, -0.16, -0.04, 0.13], "900 K": [-0.48, -0.3, -0.12, 0.1]}, "conductivity_mass_in_electron_masses": {"300 K": [0.75, 0.75, 0.75, 0.79], "600 K": [0.78, 0.78, 0.78, 0.82], "900 K": [0.82, 0.82, 0.82, 0.85]}, "seebeck_mass_in_electron_masses": {"300 K": [2.4, 2.4, 2.5, 2.9], "600 K": [2.6, 2.6, 2.6, 2.7], "900 K": [2.6, 2.6, 2.6, 2.5]}, "highest_power_factor_over_relaxation_time_1e10_W_per_m_K2_s": {"300 K": 25, "600 K": 65, "900 K": 99}, "doping_at_that_power_factor_per_cm3": {"300 K": 7e+20, "600 K": 9e+20, "900 K": 1e+21}, "seebeck_coefficient_at_that_power_factor_microvolt_per_K": {"300 K": -102, "600 K": -145, "900 K": -173}, "gap_of_these_bands_eV": 2.21}, "ground_state": {"method": "r²SCAN", "program": "dft", "energy_above_hull_meV_per_atom": 4, "magnetic_order": "none"}, "notes_on_the_results": {"notes": ["The bands have a gap of 2.21 eV, against a gap of 2.22 eV without spin–orbit coupling.", "The sums count the calculated bands' states within 1.2 eV of the band edges, with BoltzTraP2's limit on the Fermi function's argument (fd._FD_XMAX) set to 60. For the second set, our script finds the mean squared velocity at each energy in bins of 0.005 meV, on up to eight randomly shifted k-meshes.", "BoltzTraP2 interpolated the bands from 891 k-points that symmetry leaves distinct, and misses further points near the edges by about 1 meV. The crystal's lattice planes lie up to 15.7 Å apart, so each k-point near a band edge was put on a line of 16 across the zone, at right angles to those planes. As a check, the sums were repeated with lines of half as many, and with a Fourier series that is smoother from one line to the next, each time with other random shifts. That changes the given tables of Seebeck coefficients and conductivities by 3% or less, with a coefficient's size taken as at least 86 μV/K and at most 500.", "The highest power factor is sought among the dopings of 10¹⁷ to 10²¹ per cm³ that give the coefficient the carriers' own sign, and leave the Fermi level within 0.5 eV of the gap. At 900 K it is still rising at one of those limits."]}, "run_times": {"this_property": ["r²SCAN+SOC single point with band energies, 6 runs (20 atoms, 32 k-points): from 20 s (bands at 30 k-points) to 3.7 min (bands at 221 k-points) on 16 vCPUs, summing to 10 min.", "BoltzTraP2, band interpolation and Boltzmann transport, 3 runs (20 atoms, 22 bands): from 25 s (472 irreducible k-points) to 42 s (891 irreducible k-points) on 4 vCPUs (Intel Xeon), summing to 1.7 min.", "Together these used 2.9 vCPU-hours."]}}